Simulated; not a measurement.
{"formula": "YbAl2C2", "space_group": "P-3m1", "property": "magnetic ground state among collinear orders", "method": {"name": "r²SCAN", "program": "dft", "known_error": "On compounds of Ce, Yb and the actinides in our tests, it told rightly whether a magnet has a net moment or is an antiferromagnet in 29 of 41, and gave moments to 30 of 43 that have no magnetic order. Its competing phases and elements may have used any of our builds. Put on one zero, their energies agreed within 0.13 meV per atom in nine of ten, but about one magnetic run in fifty ended in another state."}, "notes": ["The moments are spins alone, and a site's is that within a sphere whose radius is about 0.4 of its atom's shortest bond.", "The values with spin–orbit coupling rest on a further run, with no atom moved and the spins started along c. All the others leave it out.", "r²SCAN binds trivalent Yb too weakly, by about 0.6 eV for each Yb atom beyond its usual error, and divalent YbCl₂ by 0.4, in our tests against measurement. It also puts Yb's filled 4f levels too high, which narrows the gap of a compound of divalent Yb or closes it."], "caution": "Some of these results are doubtful; see the notes after them.", "values": {"magnetic_order": "ferromagnetic", "kind_of_order_is_decided_in_this_method": false, "net_moment_μB_per_formula_unit": 0.13, "magnetisation_T": 0.025, "site_moments_μB": {"Yb": 0.18}, "spin_polarisation_at_fermi_level_percent": -82, "with_spin_orbit": {"sizes_of_spin_moments_μB": {"Yb": 0.15}, "net_spin_moment_μB_per_formula_unit": 0.12}, "without_it_on_the_same_k_points": {"sizes_of_spin_moments_μB": {"Yb": 0.21}, "net_spin_moment_μB_per_formula_unit": 0.17}, "list_of_orders": [{"order": "parallel spins", "energy_meV_per_magnetic_atom": 0}, {"order": "spins opposed in none of the Yb–Yb pairs at 3.46 Å and all at 6.10 Å", "energy_meV_per_magnetic_atom": 0.9}, {"order": "spins opposed in 2/3 of the Yb–Yb pairs at 3.46 Å and all at 6.10 Å", "energy_meV_per_magnetic_atom": 2.6}, {"order": "spins opposed in 2/3 of the Yb–Yb pairs at 3.46 Å and none at 6.10 Å", "energy_meV_per_magnetic_atom": 3.0}]}, "structure": {"cell": {"a": 3.459, "c": 6.096}, "sites": [["Yb", "1a", 0, 0, 0], ["Al", "2d", "1/3", "2/3", 0.362], ["C", "2d", "1/3", "2/3", 0.715]], "relaxed_in": "r²SCAN", "starting_structure": "a calculated one from the Open Quantum Materials Database"}, "ground_state": {"method": "r²SCAN", "program": "dft", "energy_above_hull_meV_per_atom": 0}, "notes_on_the_results": {"notes": ["By their coarse meshes of k-points, the list's energies can be several meV off.", "The polarisation is averaged over about 0.1 eV, and is negative since it favours the minority spin.", "The magnetic order is undecided, since the lowest states are too close to rank with confidence. The values are for one of them. DFT often gives a metal weak moments that the real one lacks, so this one's may not be real.", "This is the lowest state found from five collinear starts. The list's distances and energies, per Yb, are from rougher runs with fewer k-points, on the structure relaxed from parallel spins. With the full k-points, and relaxed only where that promised a gain, the best other state lies 1.0 meV per Yb higher. The list leaves out the state without moments, which lies at +4.9.", "Spin–orbit coupling takes the ground state's density of states at the Fermi level from 0.55 to 0.91 per eV per atom. So large a change may come from a sharp peak, and is then unreliable."]}}